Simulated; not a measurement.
{"film": "amorphous In–Ga–Zn oxide (In:Ga:Zn = 3:1:1)", "defect": "an oxygen vacancy", "method": "Plane-wave PAW DFT in VASP 6.6.1, with the potentials In_d, Ga_d_GW, Zn, O and H, at 450 eV, in a periodic amorphous cell of about 72 metal atoms, made self-consistent at the one k-point (¼, ¼, ¼). Each run begins with a rough one in PBEsol, which in a charged cell gives a BRMIX warning, as it starts from neutral atoms. Every run is a single point at a structure that r²SCAN relaxed in our DFT code, in a cell that a learned potential had quenched. A defect's structure is a minimum from a search about one site. It needn't be the lowest there, nor its charge the stable one. The cell has one defect for about 100 O, and a uniform background cancels any charge. Its O are matched to the perfect film's by the least movement, which also names any vacant site, and a distance from the defect is from the nearest of that site and its H. The O K edge is the absorption of X-rays by one O's 1s electron, in the dipole approximation, as the mean of three polarisations. The cell is made self-consistent, without spin, with a whole 1s electron or half of one taken from that O and from the cell, in the meta-GGA r²SCAN or LAK. With that density held, the empty levels are found at four special k-points. A line's energy is its level, plus the cost in total energy of the whole hole in the same functional, plus one constant for each method, which puts crystalline ZnO's highest peak at 537.6 eV, the median of seven published spectra, which span 1.1 eV. Lines are Gaussians, 1 eV wide at half height, and there are no vibrations or excitations of a second electron. Everything is for 528 to 548 eV. The edge is where the cross-section first reaches 0.25 Mb, the mean energy is weighted by it, and a peak is a maximum that stands out by 3% of the highest. An initial-state shift is the depth of r²SCAN's 1s level with no hole, less the mean in the perfect cell. For that, the levels of the half of the atoms that lie furthest from the defect are aligned with the perfect cell's. The O is the hydroxyl's, or at a vacancy the one within 4 Å whose level the vacancy changes most, up or down. It's compared with the O at the same site of the perfect film. A film's spectrum would be the mean over all its O. The initial-state shifts aren't corrected for the charged defect's periodic images or background. In, Ga and Zn count as bonded to O within 2.65, 2.35 and 2.5 Å, and to H within 2.45, 2.2 and 2.25, and H to O within 1.3.", "film's_making": "The film is modelled by 8 cubic, periodic and stoichiometric cells of 168 atoms, with no surface and no hydrogen of their own. A learned potential cooled each from a melt, at 10 K/ps from 1,900 to 700 K, at no pressure. r²SCAN relaxed the cells to zero pressure, though a cube keeps a shear stress of about 1 GPa, and aged them: it put a vacancy (neutral, and +2) or a proton at each O, or a hydride beside each metal atom, relaxed, undid that and relaxed again, and kept any form that was over 0.04 eV lower with no O–O or metal–metal bond. A wider search can still find lower ones. A sputtered or ALD film isn't made so, and its structure may differ.", "known_errors": "At three sites in r²SCAN with a whole hole, a 3×3×3 mesh in place of the four k-points changed the cross-section by 1% on average, and moved the edge and peaks by at most 0.1 eV, though a faint peak can come or go. No larger cell was tried, and no second code has repeated a spectrum.", "lab_check": "Six measured peaks of crystalline β-Ga₂O₃, In₂O₃ and Mg(OH)₂ were compared with our nearest ones. On the scale that we had fixed beforehand, from the highest peaks of ZnO and MgO, r²SCAN's with a whole hole were 1.0 eV off on average, or 30% of the peaks' spacing, which misses our bar of 15%. That matched different peaks of MgO, so after seeing the spectra we set the scale here on ZnO alone. On it the miss is 0.5 eV (15%) with a whole hole in either functional, which is no fresh test. Half a hole does as well on the oxides, but gives no separate first peak in the hydroxide. The heights weren't checked, and we found no measured spectrum of a film like these or of a defect.", "series": "O K edges: oxygen vacancies in amorphous In–Ga–Zn oxide (In:Ga:Zn = 3:1:1)", "cell": {"name": "cell 6, site 84", "atoms_with_no_defect": "In42 Ga14 Zn14 O98", "side_Å": 13.04, "film's_density_g/cm³": 6.27}, "charge": "+2", "metals_about_the_vacant_site_in_the_perfect_film": "In4", "atoms_within_4_Å_of_the_defect_or_described_below,_by_their_numbers_in_this_cell,_xyz_in_Å": "the vacant site: 0.00 0.00 0.00; In 22: -1.77 1.32 -0.31; O 84: -1.26 0.07 -2.04; O 134: -1.79 0.64 1.73; In 16: 1.81 1.54 -1.00; In 15: -0.15 -1.78 -1.97; O 131: 2.17 1.26 0.92; O 165: 1.45 -0.10 -2.31; O 97: -0.04 2.38 -1.33; O 115: 1.24 -2.63 -0.58; In 36: 0.33 -2.73 1.51; O 101: -1.71 -2.28 1.41; O 105: 1.77 -1.58 2.46; In 29: 0.02 1.25 -3.39; O 86: -2.10 -2.62 -1.46; O 98: -1.54 3.21 0.86; O 136: -3.67 0.33 -0.23; In 18: -3.40 -0.74 1.71; Ga 43: -0.21 3.96 -0.27", "O": "atom 115", "is": "the most changed O within 4 Å", "neighbours_(and_how_many_O_each_metal_has)": "Ga at 2.04 Å (5 O), In at 2.14 Å (5 O), Zn at 2.18 Å (4 O), In at 2.29 Å (6 O)", "from_the_defect_Å": 2.96, "in_the_perfect_film": "Ga at 1.89 Å (5 O), Zn at 2.00 Å (4 O), In at 2.09 Å (6 O)", "moved_from_there_Å": 0.21, "initial-state_shift_in_r²SCAN_eV": 0.66, "of_which_the_change_from_the_perfect_film_eV": 0.92, "absorption_in_the_perfect_film": {"cross-section_in_Mb_at_every_0.5_eV_from_528_eV": {"r²SCAN, whole hole": "0.00 0.00 0.00 0.00 0.01 0.03 0.08 0.19 0.37 0.59 0.81 0.90 0.91 0.80 0.65 0.60 0.69 0.80 0.84 0.81 0.82 0.80 0.72 0.66 0.57 0.51 0.47 0.39 0.33 0.33 0.36 0.39 0.39 0.33 0.28 0.28 0.29 0.31 0.33 0.35 0.36", "r²SCAN, half a hole": "0.00 0.00 0.00 0.01 0.02 0.06 0.13 0.24 0.37 0.55 0.72 0.86 0.91 0.84 0.70 0.69 0.80 0.86 0.87 0.92 1.00 1.04 1.00 0.85 0.74 0.73 0.64 0.52 0.44 0.44 0.47 0.49 0.44 0.36 0.33 0.32 0.33 0.36 0.37 0.38 0.40", "LAK, whole hole": "0.00 0.00 0.00 0.00 0.01 0.03 0.09 0.21 0.40 0.62 0.82 0.88 0.88 0.78 0.65 0.62 0.69 0.78 0.81 0.79 0.81 0.77 0.66 0.61 0.54 0.48 0.46 0.38 0.32 0.32 0.35 0.38 0.38 0.33 0.28 0.27 0.28 0.31 0.33 0.34 0.35"}, "peaks_in_eV_(and_Mb)": {"r²SCAN, whole hole": "533.8 (0.92), 536.9 (0.84), 543.7 (0.39)", "r²SCAN, half a hole": "533.9 (0.91), 538.5 (1.04), 543.4 (0.49)", "LAK, whole hole": "533.8 (0.89), 536.9 (0.81), 543.8 (0.39)"}, "edge_eV": {"r²SCAN, whole hole": 531.69, "r²SCAN, half a hole": 531.55, "LAK, whole hole": 531.62}, "mean_energy_eV": {"r²SCAN, whole hole": 538.35, "r²SCAN, half a hole": 538.6, "LAK, whole hole": 538.3}}, "absorption_with_the_defect": {"cross-section_in_Mb_at_every_0.5_eV_from_528_eV": {"r²SCAN, whole hole": "0.00 0.00 0.00 0.00 0.00 0.03 0.11 0.23 0.41 0.66 0.93 1.18 1.24 0.96 0.66 0.58 0.58 0.66 0.73 0.71 0.70 0.72 0.72 0.72 0.67 0.50 0.36 0.29 0.25 0.26 0.30 0.33 0.32 0.28 0.27 0.28 0.29 0.33 0.36 0.37 0.38", "r²SCAN, half a hole": "0.00 0.00 0.00 0.00 0.01 0.06 0.15 0.29 0.47 0.66 0.91 1.19 1.26 1.05 0.85 0.74 0.73 0.81 0.83 0.83 0.88 0.93 0.94 0.98 0.88 0.65 0.48 0.37 0.33 0.36 0.41 0.40 0.35 0.32 0.32 0.32 0.34 0.36 0.39 0.40 0.40", "LAK, whole hole": "0.00 0.00 0.00 0.00 0.01 0.05 0.14 0.25 0.43 0.68 0.97 1.20 1.20 0.89 0.62 0.55 0.57 0.66 0.71 0.68 0.66 0.67 0.68 0.68 0.63 0.49 0.35 0.29 0.25 0.26 0.29 0.32 0.32 0.28 0.27 0.28 0.30 0.32 0.34 0.36 0.37"}, "peaks_in_eV_(and_Mb)": {"r²SCAN, whole hole": "533.8 (1.25), 537.0 (0.73), 543.6 (0.34)", "r²SCAN, half a hole": "533.8 (1.28), 539.5 (0.98), 543.2 (0.41)", "LAK, whole hole": "533.7 (1.24), 536.9 (0.71), 543.7 (0.33)"}, "edge_eV": {"r²SCAN, whole hole": 531.57, "r²SCAN, half a hole": 531.38, "LAK, whole hole": 531.51}, "mean_energy_eV": {"r²SCAN, whole hole": 538.02, "r²SCAN, half a hole": 538.15, "LAK, whole hole": 537.97}}, "change_from_the_perfect_film_eV": {"edge": {"r²SCAN, whole hole": -0.12, "r²SCAN, half a hole": -0.17, "LAK, whole hole": -0.11}, "mean energy": {"r²SCAN, whole hole": -0.33, "r²SCAN, half a hole": -0.44, "LAK, whole hole": -0.33}}, "run_times": ["r²SCAN ground state, with core levels and field gradients, in VASP, 2 runs (167 to 168 atoms): 889 to 1,100 s each on 16 vCPUs (AMD EPYC, Intel Xeon).", "r²SCAN single point with a core hole, and its absorption at that density, in VASP, 2 runs (167 to 168 atoms): 1,632 to 2,323 s each on 16 vCPUs (AMD EPYC, Intel Xeon).", "r²SCAN single point with half a core hole, and its absorption at that density, in VASP, 2 runs (167 to 168 atoms): 2,914 to 3,100 s each on 16 vCPUs (AMD EPYC).", "LAK single point with a core hole, and its absorption at that density, in VASP, 2 runs (167 to 168 atoms): 2,215 to 3,948 s each on 16 vCPUs (AMD EPYC, Intel Xeon).", "LAK ground state, with core levels and field gradients, in VASP, 2 runs (167 to 168 atoms): 765 to 1,070 s each on 16 vCPUs (AMD EPYC, Intel Xeon)."]}